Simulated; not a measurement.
{"property": "core-level binding energies and their shifts (XPS)", "surface": "bare bixbyite In₂O₃(111)", "species": "SiH2I2 (diiodosilane), after a reaction on the surface. It is split into H2ISi (bonded to the surface's O) and I (bonded to the surface's In). Within the adsorbate 1 I–Si bond opened.", "structure_from": "r²SCAN+rVV10 in our DFT code relaxed it, after a search with a learned potential. That search was for the whole adsorbate and met this product on the way, so other products may lie lower, and the barrier to it wasn't calculated. In that functional it lies at -3.82 eV from the clean slab and the free adsorbate.", "series": ["Core levels of the products of the adsorption of the disubstituted silanes, SiH2X2, on bare bixbyite In₂O₃(111), changing the group X", "Core levels of the products of the adsorption of SiH2I2 on bare oxides, changing the oxide", "Core levels of the products of the adsorption of SiH2I2 on bixbyite In₂O₃(111), changing how the surface is ended"], "slab": "The slab was cut from the bulk crystal, with 3 trilayers, of which the lowest is held. Its back is bare and relaxed. Here its cell has 72 O, 48 In, Si, 2 H and 2 I in all, on 1.78 nm², which makes 0.56 of the added species per nm².", "definition": "A binding energy is the energy that takes one electron out of that atom's core shell, with the other electrons relaxed and the nuclei held, as in the main line of an X-ray photoelectron spectrum (XPS). It counts from the clean face's vacuum level, with the substrate's own lines held where they are on the clean face, as spectra are aligned in practice. A measured spectrum counts from the sample's Fermi level, and so lies several eV lower, so it's the distances between the lines here, the substrate's included, that compare with one. A shift is this line less the other, so that a positive one is a higher binding energy. Its initial-state part is the change in the depth of the shell's Kohn–Sham level without a hole, and its final-state part is the rest, which is negative where the hole is better screened. Satellites, multiplets and vibrations are left out.", "method": "Plane-wave PAW DFT in VASP 6.6.1, in r²SCAN, HSE06 and PBEsol, all on that one structure, with a cutoff of 450 eV, real-space projectors, Gaussian smearing of 0.05 eV, the Γ point, and the Coulomb kernel cut off across the vacuum. The PAW files are O, In_d, Si_GW, H and I. Each energy is the difference of two self-consistent total energies, with and without the hole (ΔSCF). The hole is spherical and has no spin, and the rest of the core is frozen. The runs have no spin. The electron leaves the slab. Our own classical correction turns the thin slab, with a hole in every cell, into a thick solid with one hole. It treats the hole as a charge in a layered dielectric (after Komsa and Pasquarello, Phys. Rev. Lett. 110, 095505, 2013), whose permittivity is the slab's own answer to a field in r²SCAN. With a hole the bands' fillings are held, with few or no empty bands, so VASP's warnings of too few bands and of their order are expected. The energy is minimised until a step gains under 3 meV, or for at most 16 steps (twice, if those still gain over 30), in PBEsol from the ground state's orbitals, and then in each other functional from the last one's. That aims at the state which grows out of the ground state, though where the hole pulls an empty level down, electrons can drift into it. Charges are Bader's, from critic2, and count the hole's own. They're only a rough guide to a shift, since a hole makes its atom's basin swell, and the border between two atoms of one element moves easily. So a species' gain of Bader electrons overstates what the hole draws from the slab, most of all where its atom is bonded to the surface. A bond here is a distance within about 0.4 Å of the sum of two covalent radii. For H that is 0.3 Å, so a line's fragment may be named without an H that bridges to the surface.", "scale": "The calculation gives only differences, so each functional is made to match one measured line of each element, which no shift depends on: Si 2p3/2 at 107.1 eV in SiH4 gas (our estimate from the 107.3 eV that Ozaki et al., 2016 give for Si 2p, which we take for the doublet's centre); I 3d5/2 at 627.56 eV in HI gas (as given by Beach, 1985); In 3d5/2 at 443.9 eV from the Fermi level in indium (as given by the X-Ray Data Booklet), with HSE06 made to match r²SCAN on InMe3 gas instead; O 1s at 539.9 eV in H2O gas (as given by Ozaki et al., 2016). ", "known_errors": "Our lab check was on OH, water and small molecules on oxides, half of them on TiO₂. r²SCAN missed 14 measured shifts between two lines of one element in one sample by 0.30 eV on average, or 11% of their mean size (HSE06 by 0.31 eV and PBEsol by 0.29 eV), and by 1.1 at most, and had the right sign in 14 of the 14 of 0.2 eV or more. It missed 4 distances between lines of unlike elements by 0.34 eV on average, or 0.16% (HSE06 by 0.26 eV and PBEsol by 0.53 eV), and by 0.5 at most. That met our own marks. It had no case like this one, with such a species on this sort of substrate, so these values' errors may be larger. The scale of In is set in a metallic crystal, and carries over to other materials less well. On such scales r²SCAN's binding energies of gases were off from measurements by -0.1 to +0.1 eV for Sn, -1.2 to -0.3 eV for Ti, -1.1 to -0.3 eV for Cr, +0.3 to +0.4 eV for Fe and +0.2 to +0.9 eV for Co (at most 0.3%), and no other element was tested. A distance between such a line and another element's has that error too, and shifts between like compounds should be surer. On the molecules by which we chose the PAW files, r²SCAN's shifts differed on average from those of all-electron PySCF, whose whole core relaxes, by 0.18 eV for Si (7%; 6 molecules; 0.11 eV in the final-state part alone), 0.05 eV for I (1%; 3 molecules; 0.32 eV in the final-state part alone), 0.04 eV for In (2%; 3 molecules; 0.08 eV in the final-state part alone) and 0.03 eV for O (2%; 8 molecules; 0.05 eV in the final-state part alone). In tests on a few insulators and semiconductors, a line moved by 0.03 eV on average and 0.16 at most with the holes twice as far apart, at the same coverage (21 holes, in PBEsol); by 0.03 eV on average and 0.10 at most with a thicker slab (9 holes, in PBEsol); by 0.01 eV on average and 0.08 at most with a finer k-mesh (15 holes, in PBEsol); by 0.03 eV on average and 0.13 at most with a cutoff of 600 eV and exact projectors (9 holes, in r²SCAN). Between our thin slabs of one compound, the distance of the substrate's own lines from each other varies by up to about 0.4 eV (0.7 in SrTiO₃). No shift of a surface species from a free molecule was checked against measurements, and such a one also has the error of the face's vacuum level. The lines are for this coverage, and include the field of the species in the other cells. In three PBEsol tests outside metals, a quarter of the coverage moved a line by 0.14 to 0.37 eV, or 14 to 27% of the species' change to the vacuum level. A line also depends on its structure: bonds 0.02 Å shorter moved one molecule's Hf 4f by 0.22 eV.", "substrate": {"about": "Its own lines are of a hole on one atom near the clean slab's middle, which is only 4 Å under its outermost atoms, moved by their initial-state shifts to the mean of that element's atoms there.", "binding_energy_eV": {"In 3d5/2": {"r²SCAN": 449.37, "HSE06": 449.38, "PBEsol": 449.3}, "O 1s": {"r²SCAN": 534.94, "HSE06": 534.9, "PBEsol": 535.11}}, "standard_deviation_of_those_atoms'_levels_in_r²SCAN_eV": {"In": 0.1, "O": 0.14}, "electronic_permittivity_in_the_slab's_middle_in_r²SCAN": 4.5, "change_of_the_vacuum_level_from_the_clean_face's_in_r²SCAN_eV": -0.14}, "lines": [{"line": "Si 2p3/2", "atom": "Si1", "which_is": "Si in H2ISi, bonded to 2 H and I, and to O of the surface", "atoms_like_it_with_itself": 1, "bond_lengths_ang": {"H": [1.47, 1.47], "I": [2.54], "surface O": [1.62]}, "height_over_the_clean_face's_outermost_heavy_atom_ang": 1.7, "binding_energy_eV": {"r²SCAN": 107.44, "HSE06": 107.5, "PBEsol": 107.3}, "shifts": [{"from": "free SiH2I2's Si bonded to 2 H and 2 I", "eV": {"r²SCAN": -0.59, "HSE06": -0.57, "PBEsol": -0.67}, "initial-state_part_in_r²SCAN_eV": 0.18, "final-state_part_in_r²SCAN_eV": -0.77}], "in_r²SCAN": {"bader_charge_without_and_with_the_hole_e": [2.67, 1.86], "species'_gain_of_bader_electrons_with_the_hole": 0.34, "correction_for_the_hole's_images_already_included_eV": 1.95}}, {"line": "I 3d5/2", "atom": "I2", "which_is": "I, bonded to 2 In of the surface", "atoms_like_it_with_itself": 1, "bond_lengths_ang": {"surface In": [3.04, 3.1]}, "height_over_the_clean_face's_outermost_heavy_atom_ang": 1.2, "binding_energy_eV": {"r²SCAN": 624.54, "HSE06": 624.53, "PBEsol": 624.62}, "shifts": [{"from": "free SiH2I2's I bonded to Si", "eV": {"r²SCAN": -2.1, "HSE06": -2.11, "PBEsol": -2.03}, "initial-state_part_in_r²SCAN_eV": -0.39, "final-state_part_in_r²SCAN_eV": -1.71}], "in_r²SCAN": {"bader_charge_without_and_with_the_hole_e": [-0.52, 0.09], "species'_gain_of_bader_electrons_with_the_hole": 0.36, "correction_for_the_hole's_images_already_included_eV": 1.82}}, {"line": "I 3d5/2", "atom": "I3", "which_is": "I in H2ISi, bonded to Si", "atoms_like_it_with_itself": 1, "bond_lengths_ang": {"Si": [2.54]}, "height_over_the_clean_face's_outermost_heavy_atom_ang": 1.7, "binding_energy_eV": {"r²SCAN": 626.17, "HSE06": 626.17, "PBEsol": 626.11}, "shifts": [{"from": "free SiH2I2's I bonded to Si", "eV": {"r²SCAN": -0.47, "HSE06": -0.47, "PBEsol": -0.54}, "initial-state_part_in_r²SCAN_eV": 0.84, "final-state_part_in_r²SCAN_eV": -1.31}], "in_r²SCAN": {"bader_charge_without_and_with_the_hole_e": [-0.57, 0.09], "species'_gain_of_bader_electrons_with_the_hole": 0.2, "correction_for_the_hole's_images_already_included_eV": 1.93}}, {"line": "In 3d5/2", "atom": "In4", "which_is": "surface In bonded to 5 O, and to I of the species", "atoms_like_it_with_itself": 1, "bond_lengths_ang": {"O": [2.15, 2.17, 2.17, 2.17, 2.22], "species I": [3.1]}, "height_over_the_clean_face's_outermost_heavy_atom_ang": -0.8, "binding_energy_eV": {"r²SCAN": 449.22, "HSE06": 449.21, "PBEsol": 449.18}, "shifts": [{"from": "the substrate's own line", "eV": {"r²SCAN": -0.15, "HSE06": -0.18, "PBEsol": -0.12}, "initial-state_part_in_r²SCAN_eV": -0.17, "final-state_part_in_r²SCAN_eV": 0.02}], "in_r²SCAN": {"bader_charge_without_and_with_the_hole_e": [1.86, 2.25], "correction_for_the_hole's_images_already_included_eV": 1.7}}, {"line": "In 3d5/2", "atom": "In5", "which_is": "surface In bonded to 5 O, and to I of the species", "atoms_like_it_with_itself": 1, "bond_lengths_ang": {"O": [2.12, 2.15, 2.2, 2.23, 2.3], "species I": [3.04]}, "height_over_the_clean_face's_outermost_heavy_atom_ang": -1.0, "binding_energy_eV": {"r²SCAN": 449.54, "HSE06": 449.54, "PBEsol": 449.47}, "shifts": [{"from": "the substrate's own line", "eV": {"r²SCAN": 0.18, "HSE06": 0.15, "PBEsol": 0.17}, "initial-state_part_in_r²SCAN_eV": 0.2, "final-state_part_in_r²SCAN_eV": -0.02}], "in_r²SCAN": {"bader_charge_without_and_with_the_hole_e": [1.85, 2.22], "correction_for_the_hole's_images_already_included_eV": 1.7}}, {"line": "O 1s", "atom": "O6", "which_is": "surface O bonded to 3 In, and to Si of the species", "atoms_like_it_with_itself": 1, "bond_lengths_ang": {"In": [2.37, 2.38, 2.44], "species Si": [1.62]}, "height_over_the_clean_face's_outermost_heavy_atom_ang": 0.2, "binding_energy_eV": {"r²SCAN": 536.72, "HSE06": 536.65, "PBEsol": 536.75}, "shifts": [{"from": "the substrate's own line", "eV": {"r²SCAN": 1.78, "HSE06": 1.75, "PBEsol": 1.64}, "initial-state_part_in_r²SCAN_eV": 1.06, "final-state_part_in_r²SCAN_eV": 0.72}], "in_r²SCAN": {"bader_charge_without_and_with_the_hole_e": [-1.51, -0.91], "correction_for_the_hole's_images_already_included_eV": 1.82}}], "agreement_of_the_functionals": {"shifts_whose_sign_they_agree_on": 6, "shifts_whose_sign_they_disagree_on": 0, "their_mean_span": "0.08 eV, or 9% of the shifts' mean size"}, "clean_face's_top_atoms'_binding_energies_in_r²SCAN_eV": ["O bonded to 3 In, 0.0 Å deep: 534.11", "In bonded to 6 O, 0.8 Å deep: 448.85", "In bonded to 6 O, 1.1 Å deep: 449.18", "In bonded to 5 O, 0.9 Å deep: 449.55", "O bonded to 4 In, 1.8 Å deep: 534.76", "O bonded to 3 In, 0.4 Å deep: 534.51", "O bonded to 3 In, 0.5 Å deep: 534.94"], "structure": {"about": "In Å, with z along the outward normal. The atoms with lines are numbered, and the rest of the species and the slab's nearest atoms follow.", "cell_ang": [[14.324, 0.0, 0.0], [-7.162, 12.405, 0.0], [0.0, 0.0, 21.0]], "atoms": ["Si1 0.00 0.00 0.00", "I2 -3.66 5.83 -0.50", "I3 1.33 2.16 -0.05", "In4 -5.69 6.98 -2.54", "In5 -3.67 3.76 -2.72", "O6 -0.05 -0.45 -1.55", "H 0.79 -0.89 0.87", "H -1.31 0.38 0.55", "O -2.00 2.54 -2.25", "O -5.25 5.04 -3.42", "O -5.55 8.96 -1.73", "O -3.93 7.66 -3.59", "O -7.48 5.85 -2.04", "O -5.42 2.52 -2.21", "O -7.21 8.00 -3.78", "O -3.54 3.42 -4.92", "O -1.89 5.10 -3.27", "In 1.82 0.34 -2.77", "In -0.06 -2.56 -2.66", "In -1.73 0.59 -2.98", "O 0.23 1.47 -3.56", "O 1.50 -1.49 -3.77", "O -1.61 -1.44 -3.78", "In -0.37 3.57 -3.05", "In -1.89 7.18 -2.98", "In -9.02 7.12 -2.82", "In -5.40 4.52 -5.49", "In -3.90 9.79 -2.82", "In -7.03 3.88 -2.60", "O -1.81 -3.38 -1.76", "In -2.10 4.97 -5.54", "O -3.49 -0.20 -2.10"]}, "run_times": ["the ground state of a slab in VASP, in PBEsol and then r²SCAN and then HSE06, with its answer to a field (125 atoms): 4,449 s on 16 vCPUs (AMD EPYC).", "a core hole of a slab in VASP, in PBEsol and then r²SCAN and then HSE06, 6 runs (125 atoms): 1,923 to 2,980 s each on 16 vCPUs (AMD EPYC, Intel Xeon)."]}